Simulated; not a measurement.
{"formula": "CaHfS3", "space_group": "Pnma", "property": "relaxed structure and formation energy", "method": {"name": "r²SCAN", "program": "dft", "known_error": "On compounds other than oxides and halides in our tests, it missed measured formation enthalpies by 0.06 eV per atom and volumes by 1.6% on average. Its competing phases and elements may have used any of our builds. Put on one zero, their energies agreed within 0.13 meV per atom in nine of ten, but about one magnetic run in fifty ended in another state."}, "notes": ["A learned potential took the relaxation's first steps, and DFT finished it. No distortion of lower symmetry was looked for, except any that an order of spins or orbitals brings, so the crystal may be unstable against one.", "The values with spin–orbit coupling rest on a further run, with no atom moved. All the others leave it out.", "The hull is built from a list of measured and predicted phases of these elements, in the same method. Most of those were relaxed by a learned potential and then loosely by DFT, which in a few left the potential's cell as it was.", "In our tests the cohesive energies of 22 transition metals missed by 0.4 eV per atom on average, and a compound carries its elements' errors in proportion.", "A label such as S1 counts that element's sites, in the structure's order.", "The formation energy is relative to fcc Ca, hcp Hf and orthorhombic S₈.", "Our list of phases has no other structure of this formula, so none was compared.", "The gap in r²SCAN is typically 20 to 30% too narrow, by our tests."], "structure": {"cell": {"a": 6.999, "b": 9.562, "c": 6.533}, "sites": [["Ca", "4c", 0.0908, 0.25, 0.4681], ["Hf", "4a", 0, 0, 0], ["S", "4c", 0.4672, 0.25, 0.622], ["S", "8d", 0.1911, 0.5616, 0.6841]], "relaxed_in": "r²SCAN", "before_relaxation": {"source": "a calculated one from the Materials Project", "space_group": "Pnma", "cell": {"a": 7.018, "b": 9.598, "c": 6.56}, "sites": [["Ca", "4c", 0.0893, 0.25, 0.4719], ["Hf", "4a", 0, 0, 0], ["S", "4c", 0.4673, 0.25, 0.6198], ["S", "8d", 0.1904, 0.5612, 0.6834]]}}, "values": {"formation_energy_eV_per_atom": -2.041, "energy_above_hull_meV_per_atom": 30, "cohesive_energy_eV_per_atom": 5.5, "band_gap_eV": 1.83, "gap_is_direct": true, "least_direct_gap_eV": 1.83, "density_g_per_cm3": 4.78, "volume_Å3_per_atom": 21.86, "magnetic_order": "none", "formation_energy_with_spin_orbit_eV_per_atom": -2.04, "band_gap_with_spin_orbit_eV": 1.77, "least_direct_gap_with_spin_orbit_eV": 1.77, "dimensions_of_bonding": 3, "is_polar": false, "nearest_neighbours_Å": {"Hf–S": 2.53, "Ca–S": 2.81}, "neighbours": {"Ca": "8 S (6 at 2.81 to 3.00 and 2 at 3.37 Å) [1 more S at 3.95 Å]", "Hf": "6 S (4 at 2.53 and 2 at 2.54 Å) [HfS₆ octahedron]", "S1": "2 Hf at 2.53 Å (142° apart) and 2 Ca at 2.81 and 2.82 Å", "S2": "2 Hf at 2.53 and 2.54 Å (141° apart) and 3 Ca (1 at 2.85, 1 at 3.00 and 1 at 3.37 Å)"}, "shortest_distances_of_other_pairs_Å": {"Ca–Hf": 3.74}, "lowest_mixture_of_other_formulas": [{"formula": "HfS2", "space_group": "P-3m1", "share_of_atoms": 0.5, "formation_energy_eV_per_atom": -1.804, "structure_is_from": "the Materials Project"}, {"formula": "Ca6HfS8", "space_group": "Fm-3m", "share_of_atoms": 0.5, "formation_energy_eV_per_atom": -2.338, "structure_is_by_analogy": true}], "energy_above_that_mixture_meV_per_atom": 30}, "notes_on_the_results": {"notes": ["Through its 8 S, Ca shares faces with 2 Hf, edges with 4 Ca and 4 Hf, and corners with 6 Ca and 2 Hf. Through its 6 S, Hf shares faces with 2 Ca, edges with 4 Ca, and corners with 2 Ca and 6 Hf (Hf–S–Hf 141 to 142°).", "The relaxed crystal is itself among the listed phases, one from the Materials Project, and the Materials Project or the COD lists a sample in its space group.", "No moments survive from a start with parallel spins.", "The band gap is direct, at Γ."]}, "run_times": {"relaxation_and_ground_state": ["r²SCAN single point, 2 runs (20 atoms): 9 s (18 k-points) and 26 s (24 k-points, spin-polarised) on 4 vCPUs (Intel Xeon 6975P-C).", "r²SCAN single point (20 atoms, 96 k-points): 3 s on one H100 GPU.", "r²SCAN relaxation (20 atoms, 24 k-points, 5 steps): 15 s on 4 vCPUs (Intel Xeon 6975P-C).", "r²SCAN single point with band energies, 3 runs (20 atoms, 24 k-points): from 12 s (bands at 10 k-points) to 20 s (bands at 57 k-points) on 4 vCPUs (AMD EPYC), summing to 48 s.", "r²SCAN+SOC single point with band energies (20 atoms, 18 k-points, bands at 13 k-points): 3 s on one H100 GPU.", "Together these used 6.5 vCPU-minutes and 6 s of an H100."]}}